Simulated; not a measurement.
{"formula": "Sr2MgMoO6", "space_group": "I4/m", "property": "point defect", "of": {"defect": "Pr on Sr's site"}, "method": {"name": "HSE06 supercell at one k-point, with the atoms held where r²SCAN left them after a search in PBEsol, and corrected for its size, with the 4f electrons of Pr held in the core, as many as Pr³⁺ has", "program": "VASP 6.6.1, with our DFT code for the band gap and the permittivities, and pydefect 0.10.1 for the correction", "known_error": "This sort of defect wasn't checked systematically, but donors' levels deeper than 0.1 eV were 0.3 eV from measured ones on average, and anion vacancies' 0.5 eV; any level at which the 4f shell of Pr gains or loses an electron is missing, and so is any charge that needs one."}, "notes": ["Charges from +1 to −1 were calculated, in a supercell of 60 atoms whose images lie 9.6 Å apart. There, at one mean-value k-point, away from Γ, VASP relaxed ten defect structures with PBEsol, and then, with r²SCAN, the best at each charge that the defect held. A relaxation stops, often at its first step in the second functional, once it is predicted to gain under 4 meV more in the first or 8 meV in the second, and that gain is counted. One that runs out of steps may have up to 50 meV left. The size correction (after Kumagai and Oba) uses a static permittivity of 21 to 25 by axis.", "Only the nearest neighbours are listed, so longer bonds may be left out.", "In such a compound of Mo, HSE06's gap may be too wide as well as too narrow, and the levels' depths err with it.", "The remaining notes are on the crystal's structure and ground state.", "A measured crystal that otherwise matches it is reported with a distortion to a lower symmetry, which the calculated one lacks.", "The gap in r²SCAN is typically 20 to 30% too narrow, by our tests."], "caution": "Some of these results are doubtful; see the notes after them.", "structure": {"cell": {"a": 5.559, "c": 7.96}, "sites": [["Sr", "4d", 0, 0.5, 0.25], ["Mg", "2a", 0, 0, 0], ["Mo", "2b", 0, 0, 0.5], ["O", "4e", 0, 0, 0.259], ["O", "8h", 0.2239, 0.2946, 0]], "relaxed_in": "r²SCAN", "starting_structure": "a calculated one from the Materials Project"}, "values": {"host_band_gap_eV": 3.54, "stable_charges": [1, 0], "further_charges_may_be_stable": true, "transition_levels": [{"charges": "+1/0", "above_valence_band_eV": 3.18, "below_conduction_band_eV": 0.36}]}, "ground_state": {"method": "r²SCAN", "program": "our DFT code", "energy_above_hull_meV_per_atom": 0, "magnetic_order": "none"}, "notes_on_the_results": {"notes": ["VASP then ran HSE06 on two of the defect's structures and on the perfect cell, with the atoms held. Those are the states that were stable in r²SCAN or might become so, and the hybrid hasn't tested any other charge. The valence-band top is the perfect cell's highest level, moved by r²SCAN's step from its k-point to the true top, and the gap of 3.5 eV is HSE06's by our DFT code.", "As the Fermi level rises through the gap, the defect's charge goes from +1 to 0. (+1/0) lies 3.18 eV above the valence-band top and 0.36 eV below the conduction-band bottom. No negative state was found to be stable in the gap (but no starting structure put a second electron into the first one's distortion).", "Counting from the valence-band top, the study from r²SCAN's energies, in the same gap, has (+1/0) at 2.94 eV. That study's energy at a charge of 0 isn't plain r²SCAN's, whose self-interaction tends to spread a carrier. The trapped electron's energy is taken from its orbital, as calculated in the same structure without that carrier.", "At a charge of +1, it has 12 O at 2.50 to 3.04 Å, where Sr had 12 O at 2.61 to 3.00 Å. At a charge of 0, with one unpaired electron and 78% of the atoms' spin on one Mo, it has 12 O at 2.46 to 3.08 Å, where Sr had 12 O at 2.61 to 3.00 Å.", "With self-interaction taken out, the study in r²SCAN traps an electron 0.61 eV from the conduction-band bottom, at a charge of 0. Methods can differ by half an eV or more on such a carrier, even on one structure.", "The 4f electrons of Pr are held in the core, so any band edge, level or trapping that they would bring is left out. At a charge of −1 the extra electrons spread widely from each of the search's usual starting structures that settled in PBEsol, whose conduction band lies too low. So four distorted starting structures were relaxed again at a k-point where that band lies 0.07 eV higher. None gave a settled structure with those electrons localised in the gap. A DX centre isn't ruled out."]}, "run_times": {"this_property": ["Our DFT code, r²SCAN single point (10 atoms, 4×4×4 k-mesh): 7 s on 4 vCPUs (AMD EPYC).", "Our DFT code, HSE06 single point with band energies (10 atoms, 4×4×4 k-mesh, bands at 3 k-points): 27 s on 16 vCPUs (AMD EPYC).", "Our DFT code, r²SCAN single point with band energies (10 atoms, 6×6×6 k-mesh, bands at 4 k-points): 8 s on 4 vCPUs (AMD EPYC).", "Our DFT code, r²SCAN DFPT Γ-point phonons, permittivity and Born charges with their ground state (10 atoms, 5×5×5 k-mesh, further k-points of its own for the field's response): 13 s on 16 vCPUs (AMD EPYC).", "pydefect, finite-size charge corrections, 16 runs: 2 to 4 s each on 4 vCPUs, summing to 41 s.", "Its runs, timed or not, include those on the perfect crystal, and the semilocal search for the defect's structures."]}}